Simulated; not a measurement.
{"reaction": "Te(NEt2)2 → TeH(NEt2) + EtN=CHMe", "what": "β-Hydride elimination from NEt2 in bis(diethylamido)tellurium, in the gas", "ligands": {"NEt2": "diethylamido"}, "about": "Each species is calculated as one uncharged molecule in vacuum, in its lowest form found, whatever its form in a real solid, liquid or vapour. Molecules are chosen to fill series, and some have never been made.", "series": ["β-Hydride elimination from NEt2 in M(NEt2)2, in the gas", "β-Hydride elimination from X in TeX2, in the gas"], "method": {"program": "The DFT code, in Gaussian basis sets, with all electrons and scalar relativity (X2C).", "structures": "Shapes, conformers and spins were searched with the learned potential OrbMol-v2. The lowest few of each spin were then relaxed in PBE0-D3(BJ), which also gave the harmonic vibrations. That used x2c-TZVPPall on C and H, and the energies' basis on other atoms.", "energies": "Single points on those structures, each with a search for lower electronic states, in x2c-TZVPPall (quadruple zeta from K on) with added diffuse functions, and with no counterpoise correction. Open shells are unrestricted, and so is a singlet where that lowers it. Each species has the spin that is lowest in ωB97M-V, which is the main method. ωB97M(2) is a double hybrid.", "CCSD(T)": "On restricted Hartree–Fock orbitals, in x2c-TZVPPall, plus MP2's change on going to x2c-QZVPPall with added diffuse functions. Hf to Hg instead have cc-pwCVTZ-PP and cc-pwCVQZ-PP, with core potentials. The valence is correlated, with any shells just under it, and the rest is frozen. It isn't extrapolated to a complete basis.", "thermal_terms": "An ideal gas at 1 bar, of rigid rotors with PBE0-D3(BJ)'s unscaled harmonic vibrations. The entropy of modes under about 100 cm⁻¹ is damped by Grimme's formula. Only one conformer counts, so entropies and free energies of floppy molecules are rough. All the methods share these terms, and the spin–orbit shift.", "charges_and_bond_orders": "Intrinsic charges and spin populations come from the DFT code's own form of intrinsic atomic orbitals, and bond orders are Wiberg–Mayer indices in similar orbitals.", "spin_orbit_coupling": "Its shift is that of self-consistent two-component PBE0, in a triple-zeta basis with spin–orbit core potentials on heavy atoms. A light degenerate radical has its first-order lowering instead, and a free F, Cl or Br atom has its hydride's shift plus that lowering (an atom's from the DFT code's built-in PBE atom)."}, "check_against_measurements": "This kind of step is unchecked, as the check had no such case. On 16 measured enthalpies of reductive elimination (of H2, CH4, SiH4 or a halogen, mostly from groups 13 and 14), ωB97M-V is off by a mean of 11 kJ/mol (3.7%), and passes the marks that were set beforehand.", "check_of_the_search": "Of 139 random reactions that were searched again, with 2.5 times the effort and other random starts, 0 of 263 species and 2 of 32 saddles came out over 4 kJ/mol lower. The largest fall in a barrier was 41 kJ/mol (13%). The reaction enthalpies moved by a mean of 0.1 kJ/mol (0.04%). That leaves out 1 whose repeat hadn't ended.", "products_less_reactants": {"enthalpy_at_298_K_kJ_per_mol": {"ωB97M-V": 46.5, "PBE0-D3(BJ)": 54.1, "r²SCAN-D4": 46.9, "ωB97M(2)": 51.0, "CCSD(T)": 48.5}, "agreement": "The 5 values agree on its sign. They span 8 kJ/mol, or 16% of ωB97M-V's.", "its_parts_kJ_per_mol": {"ωB97M-V electronic energy": 64.0, "spin–orbit shift": 0.3, "PBE0-D3(BJ) zero-point energy": -18.7, "heating to 298 K": 0.9}, "PBE0-D3(BJ)_entropy_at_298_K_J_per_mol_K": 200, "ωB97M-V_Gibbs_energy_at_1_bar_kJ_per_mol": {"298 K": -13, "500 K": -56, "700 K": -100}, "D3(BJ)_dispersion's_part_of_PBE0's_value_kJ_per_mol": 24.1}, "barrier": {"path": "One step, in the reactant's spin, in which a hydrogen moves from the ligand's β carbon to the centre, through a four-membered ring. No other mechanism was searched, and one may be faster.", "no_result": "The learned potential OrbMol-v2 found a saddle point, but neither PBE0-D3(BJ) nor ωB97M-V gave one from it that joins these reactants and products. That doesn't show that there is none."}, "species": [{"species": "Te(NEt2)2", "name": "bis(diethylamido)tellurium", "formula": "C8H20N2Te", "spin": "singlet", "starts_relaxed": {"by the learned potential": 68, "by DFT, until clearly higher": 2}, "in_PBE0-D3(BJ)": {"bonds_to_the_centre": [{"ligand": "NEt2", "count": 2, "distances_Å": {"Te–N": 2.021}, "bond_order": 0.9, "relaxed_force_constant_N_per_m": 229, "ligand's_intrinsic_charge_e": -0.28}], "angles_degrees": {"N–Te–N": [99]}, "centre's_charge_e": {"intrinsic": 0.57, "Bader": 0.88}, "dipole_moment_D": 1.24, "highest_filled_level_eV": -5.82, "orbital_gap_eV": 5.32, "zero_point_energy_kJ_per_mol": 728.3, "entropy_at_298_K_J_per_mol_K": 523, "strongest_harmonic_infrared_bands_[cm⁻¹,km/mol]": [[1398, 62], [2977, 114], [3041, 84], [3050, 59], [3128, 153]], "atoms_Å": "Te 0.000 0.000 0.000; C 0.473 -2.705 1.986; C 1.665 -1.881 1.551; N 1.377 -0.458 1.407; C 2.593 0.347 1.409; C 2.344 1.814 1.683; H -0.319 -2.702 1.236; H 0.056 -2.313 2.915; H 0.779 -3.740 2.151; H 2.443 -1.962 2.319; H 2.102 -2.299 0.631; H 3.226 -0.053 2.209; H 3.166 0.225 0.479; H 1.825 1.942 2.634; H 3.293 2.352 1.728; H 1.734 2.271 0.902; C 2.452 1.064 -2.221; C 1.370 0.113 -2.679; N 0.915 -0.785 -1.626; C 0.363 -2.038 -2.117; C -0.941 -1.924 -2.889; H 2.092 1.703 -1.412; H 2.763 1.710 -3.044; H 3.323 0.514 -1.862; H 0.549 0.684 -3.135; H 1.772 -0.523 -3.478; H 1.125 -2.505 -2.754; H 0.222 -2.703 -1.262; H -1.279 -2.906 -3.228; H -0.832 -1.287 -3.769; H -1.724 -1.500 -2.255"}}, {"species": "TeH(NEt2)", "name": "(diethylamido)hydridotellurium", "formula": "C4H11NTe", "spin": "singlet", "starts_relaxed": {"by the learned potential": 36, "by DFT, until clearly higher": 3}, "in_PBE0-D3(BJ)": {"bonds_to_the_centre": [{"ligand": "H", "count": 1, "distances_Å": {"Te–H": 1.678}, "bond_order": 0.94, "relaxed_force_constant_N_per_m": 244, "ligand's_intrinsic_charge_e": -0.06}, {"ligand": "NEt2", "count": 1, "distances_Å": {"Te–N": 2.016}, "bond_order": 0.92, "relaxed_force_constant_N_per_m": 250, "ligand's_intrinsic_charge_e": -0.25}], "angles_degrees": {"H–Te–N": [99]}, "centre's_charge_e": {"intrinsic": 0.31, "Bader": 0.66}, "dipole_moment_D": 1.14, "highest_filled_level_eV": -6.19, "orbital_gap_eV": 5.37, "zero_point_energy_kJ_per_mol": 381.5, "entropy_at_298_K_J_per_mol_K": 392, "strongest_harmonic_infrared_bands_[cm⁻¹,km/mol]": [[694, 39], [2044, 88], [2975, 49], [3016, 42], [3126, 75]], "atoms_Å": "Te 0.000 0.000 0.000; H 0.151 0.039 -1.671; C -1.429 -2.828 -1.675; C -1.251 -2.669 -0.175; N -0.033 -1.999 0.262; C 1.188 -2.729 -0.052; C 2.353 -2.345 0.832; H -0.618 -3.408 -2.119; H -1.464 -1.855 -2.170; H -2.365 -3.346 -1.892; H -1.251 -3.658 0.300; H -2.099 -2.120 0.239; H 0.955 -3.789 0.106; H 1.476 -2.632 -1.110; H 2.099 -2.486 1.883; H 2.631 -1.299 0.686; H 3.223 -2.960 0.596"}}, {"species": "EtN=CHMe", "name": "N-ethylethanimine", "formula": "C4H9N", "smiles": "CC=NCC", "spin": "singlet"}], "run_times": ["search over shapes, conformers and spins, with the learned potential OrbMol-v2, 3 runs (14 to 31 atoms): 39 to 628 s each on 4 vCPUs (AMD EPYC).", "PBE0-D3(BJ) relaxations and vibrations, in the DFT code (31 atoms): 390 s on 16 vCPUs (AMD EPYC).", "single points in four functionals, with PBE0's charges and bond orders, in the DFT code (31 atoms): 215 s on 16 vCPUs (AMD EPYC).", "PBE0-D3(BJ) relaxations and vibrations, in the DFT code (17 atoms): 213 s on 8 vCPUs (AMD EPYC).", "single points in four functionals, with PBE0's charges and bond orders, in the DFT code (17 atoms): 138 s on 8 vCPUs (AMD EPYC).", "PBE0-D3(BJ) relaxations and vibrations, in the DFT code (14 atoms): 23 s on 4 vCPUs (AMD EPYC).", "single points in four functionals, with PBE0's charges and bond orders, in the DFT code (14 atoms): 47 s on 4 vCPUs (AMD EPYC).", "PBE0 single points without and with spin–orbit coupling, in the DFT code (31 atoms): 49 s on 8 vCPUs (AMD EPYC).", "CCSD(T) in a triple-zeta basis, and MP2 in a quadruple-zeta one, in the DFT code (31 atoms): 59 s on one H200.", "PBE0 single points without and with spin–orbit coupling, in the DFT code, 2 runs (14 to 17 atoms): 5 to 17 s each on 4 vCPUs (AMD EPYC).", "CCSD(T) in a triple-zeta basis, and MP2 in a quadruple-zeta one, in the DFT code, 2 runs (14 to 17 atoms): 19 to 181 s each on 16 vCPUs (AMD EPYC).", "search for the saddle point, with the learned potential OrbMol-v2 (31 atoms): 2,038 s on 4 vCPUs (AMD EPYC).", "PBE0-D3(BJ) saddle search and vibrations, in the DFT code (31 atoms): 666 s on 16 vCPUs (Intel Xeon).", "ωB97M-V saddle search, relaxations and vibrations, in the DFT code (31 atoms): 534 s on 32 vCPUs (AMD EPYC)."]}